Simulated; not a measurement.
{"formula": "Sr2CoWO6", "space_group": "P-1", "property": "surface energy and band edges", "of": {"face": "(0 0 1)", "termination": "half a plane of Co, with O at 0.94 Å beneath it as cut"}, "method": {"name": "r²SCAN+U (U = 2.3 eV on Co and 3 eV on W) on a slab", "program": "dft", "known_error": "Magnets with a gap are untested, and on ten faces of other crystals ionisation energies were on average 0.8 eV too low in r²SCAN and 0.4 eV off in HSE06, and up to 1.7 and 1.1 too low. No slab in those tests had a U."}, "notes": ["The slab was started in the crystal's magnetic order, and no other was tried at the face.", "The band edges are the crystal's own, and leave out the face's states in the gap.", "The moments are sizes, for each element's outermost atoms, however deep those lie. Each is within a sphere whose radius is about 0.4 of its atom's shortest bond, so a change in that bond at the face changes the value by that alone.", "The cut leaves half of one plane on each side, and a face that ends in a whole plane can have very different values.", "The cut breaks 22.1 Sr–O (2.52 to 3.02 Å) and 11.0 Co–O (2.08 to 2.09 Å) bonds per nm², for the two new faces together.", "The slab is bare and stoichiometric. A learned potential (PET-OMat) chose its cut and starting positions, from which r²SCAN+U relaxed it, with its middle held. A reconstruction may have been missed.", "The values leave out spin–orbit coupling.", "The remaining notes are on the crystal's structure and ground state.", "The crystal's structure is within 0.1 Å of space group C2/m.", "In our tests on oxides, the gap in r²SCAN with a U missed measured ones by 0.5 eV on average, and was about as often too wide as too narrow.", "r²SCAN+U can choose the wrong magnetic order, or give one to a crystal that really has none.", "With a U, an order of the d orbitals can distort a crystal far more than it really does."], "caution": "Some of these results are doubtful; see the notes after them.", "values": {"surface_energy_J_per_m2": 1.19, "ionisation_energy_eV": 4.44, "electron_affinity_eV": 1.9, "gap_at_face_eV": 2.12, "empty_surface_states_below_conduction_bottom_eV": 0.42, "tensile_surface_stress_averaged_over_directions_N_per_m": -1.4, "outer_atoms_move_out_from_slab_middle_A": {"Co": -0.59}, "moment_within_spheres_of_topmost_atoms_μB": {"Co": 2.34}, "their_moment_within_spheres_in_the_crystal_μB": {"Co": 2.62}}, "structure": {"cell": {"a": 5.595, "b": 5.601, "c": 5.607, "alpha": 119.5, "beta": 90.37, "gamma": 119.93}, "sites": [["Sr", "2i", 0.2517, 0.4986, 0.7463], ["Co", "1a", 0, 0, 0], ["W", "1f", 0.5, 0, 0.5], ["O", "2i", 0.2243, 0.9924, 0.7031], ["O", "2i", 0.2674, 0.9499, 0.2039], ["O", "2i", 0.2888, 0.5213, 0.2874]], "relaxed_in": "r²SCAN+U (U = 2.3 eV on Co and 3 eV on W)", "starting_structure": "a calculated one from the Materials Project", "slab": {"atoms": 120, "thickness_A": 27.6, "surface_cell": {"a": 5.6, "b": 9.71, "gamma": 90.0}}}, "ground_state": {"method": "r²SCAN+U", "program": "dft", "energy_above_hull_meV_per_atom": 0, "magnetic_order": "antiferromagnetic"}, "notes_on_the_results": {"notes": ["A calculation of the band edges in HSE06 failed.", "The surface stress isn't converged with thickness: a thinner slab gives -0.9 N/m.", "In the slab's middle, the orbitals that have a U started from the crystal's own filling. Near its faces they went on from a thinner slab's, which had started from that too. The free atoms were slightly shaken. Some or all of the outer Co ions ended in another filling than the crystal's. The outer ions' other fillings weren't searched, and one may lie lower.", "The remaining notes are on the crystal's structure and ground state.", "The crystal's relaxation began in space group I4/m with 10 atoms in the primitive cell, and didn't keep that symmetry."]}, "run_times": {"this_property": ["The learned potential PET-OMat, first guess at the structure, which DFT may not use (20 atoms): 7 s on 4 vCPUs (Intel Xeon).", "The learned potential PET-OMat, screening and relaxations of candidate slabs, 4 runs (at most 96 atoms): from 92 s (1 face) to 6.2 min (12 faces) on 16 vCPUs, summing to 13 min.", "r²SCAN+U relaxation in a fixed cell, 9 runs (spin-polarised): from 50 s (20 atoms, 72 k-points, 5 steps) to 8.9 min (120 atoms, 6 k-points, cell with vacuum, 8 steps) on 16 vCPUs (AMD EPYC), summing to 43 min.", "r²SCAN+U single point, 12 runs (spin-polarised): from 19 s (20 atoms, 72 k-points) to 7.0 min (120 atoms, 12 k-points, cell with vacuum) on 16 vCPUs (AMD EPYC), summing to 29 min.", "r²SCAN+U single point with band energies, 4 runs (spin-polarised): from 15 s (20 atoms, 32 k-points, bands at 1 k-point) to 12 min (120 atoms, 12 k-points, bands at 22 k-points, cell with vacuum) on 16 vCPUs (AMD EPYC), summing to 29 min.", "HSE06 single point (20 atoms, 32 k-points, spin-polarised): 1.7 min on 16 vCPUs (AMD EPYC).", "HSE06 single point, with its SCF unconverged, 4 runs (80 atoms, spin-polarised, cell with vacuum): from 11 min (6 k-points) to 23 min (3 k-points) on 32 vCPUs (AMD EPYC), summing to 63 min.", "HSE06 single point, unfinished (60 atoms, 6 k-points, spin-polarised, cell with vacuum): 6.7 h on 16 vCPUs (AMD EPYC).", "Together these used 172 vCPU-hours.", "These runs were for 3 cuts of its faces together."]}}